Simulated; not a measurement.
{"formula": "Sc2AuAl", "space_group": "P4/mmm", "property": "Bader charges", "method": {"name": "r²SCAN, with Bader's analysis of the density", "program": "our DFT code", "known_error": "In our tests on over 100 crystals, our DFT code's and VASP's mean charges of an element differed by 0.01 e in the median, and by about 0.3 e at most, in perchlorates, where our DFT code's match a calculation with all the electrons."}, "notes": ["A Bader charge is not an oxidation state: in a salt it's usually smaller, and in an alloy it also counts how the atoms share the space.", "Our own script averages the atoms' charges, and gives any maximum of the density on a bond between two like atoms of a non-metal or metalloid to those atoms.", "Electrons between the atoms, as in an electride, count as an atom's unless the density has a maximum there.", "The values leave out spin–orbit coupling."], "structure": {"cell": {"a": 4.554, "c": 3.726}, "sites": [["Sc", "2e", 0, 0.5, 0.5], ["Au", "1a", 0, 0, 0], ["Al", "1c", 0.5, 0.5, 0]], "relaxed_in": "r²SCAN", "starting_structure": "a calculated one from the Alexandria database"}, "values": {"mean_charges_e": {"Sc": 1.49, "Au": -2.1, "Al": -0.87}, "mean_basin_volumes_Å3": {"Sc": 11.8, "Au": 30.4, "Al": 23.4}}, "ground_state": {"method": "r²SCAN", "program": "our DFT code", "energy_above_hull_meV_per_atom": 60, "magnetic_order": "none"}, "run_times": {"this_property": ["Our DFT code, r²SCAN single point with Bader charges (4 atoms, 2,816 k-points): 21 s on 4 vCPUs (Intel Xeon)."]}}